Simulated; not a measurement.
{"formula": "C4H20MnN4O18V6", "space_group": "P-1", "property": "band gap and magnetic moments under pressure", "method": {"name": "r²SCAN+U+rVV10 (U = 1.7 eV on Mn and 1 eV on V), from cells of slightly less and more volume with the shape and atoms relaxed, at 0 K", "program": "dft", "known_error": "In our tests of r²SCAN on nine mostly stiff crystals without moments, the gap's dE/d ln V was on average 1.0 eV from the measured one and its dE/dP 7 meV per GPa, though a soft crystal's error per GPa can be many times that, and those tests say nothing of a magnet's slopes."}, "notes": ["Its molecules, chains or layers are only weakly bound to one another, so the modulus, and any slope per GPa, is rough.", "The remaining notes are on the crystal's structure and ground state.", "In our tests on oxides, the gap in r²SCAN with a U missed measured ones by 0.5 eV on average, and was about as often too wide as too narrow.", "r²SCAN+U+rVV10 can choose the wrong magnetic order, or give one to a crystal that really has none."], "caution": "The crystal's structure or ground state is in some doubt; see the notes after the results.", "structure": {"cell": {"a": 8.007, "b": 8.363, "c": 8.714, "alpha": 77.78, "beta": 63.49, "gamma": 83.6}, "sites": [["N", "2i", 0.28, 0.6671, 0.2088], ["N", "2i", 0.3181, 0.3639, 0.8226], ["H", "2i", 0.1595, 0.7164, 0.2015], ["H", "2i", 0.2346, 0.2843, 0.9362], ["H", "2i", 0.245, 0.5737, 0.3166], ["H", "2i", 0.234, 0.4128, 0.7629], ["H", "2i", 0.2878, 0.8765, 0.3016], ["H", "2i", 0.3558, 0.6175, 0.0972], ["H", "2i", 0.3598, 0.4588, 0.8557], ["H", "2i", 0.4261, 0.1758, 0.6787], ["H", "2i", 0.4492, 0.6393, 0.4174], ["H", "2i", 0.4596, 0.8664, 0.0875], ["Mn", "1a", 0, 0, 0], ["V", "2i", 0.0241, 0.7133, 0.7443], ["V", "2i", 0.1737, 0.2285, 0.5345], ["V", "2i", 0.4151, 0.7915, 0.7554], ["C", "2i", 0.3872, 0.7958, 0.2185], ["C", "2i", 0.4799, 0.276, 0.7042], ["O", "2i", 0.014, 0.2164, 0.4469], ["O", "2i", 0.0544, 0.4686, 0.1608], ["O", "2i", 0.0719, 0.1603, 0.7496], ["O", "2i", 0.0828, 0.1641, 0.1078], ["O", "2i", 0.2308, 0.4187, 0.5027], ["O", "2i", 0.2695, 0.7149, 0.683], ["O", "2i", 0.2856, 0.9163, 0.8908], ["O", "2i", 0.381, 0.1121, 0.4242], ["O", "2i", 0.4798, 0.6331, 0.8668]], "relaxed_in": "r²SCAN+U+rVV10 (U = 1.7 eV on Mn and 1 eV on V)", "starting_structure": "a measured one from the Crystallography Open Database"}, "values": {"gap_slope_with_pressure_meV_per_GPa": -64.4, "gap_slope_with_log_volume_eV": 2.13, "least_direct_gap_slope_with_log_volume_eV": 1.65, "log_moment_slope_with_log_volume": -0.1, "hydrostatic_bulk_modulus_GPa": 33.0}, "ground_state": {"method": "r²SCAN+U+rVV10", "program": "dft", "energy_above_hull_meV_per_atom": 110, "band_gap_eV": 1.94, "magnetic_order": "ferromagnetic", "kind_of_order_is_decided_in_this_method": false}, "notes_on_the_results": {"notes": ["With 2% less and more volume (steps of 0.02 in ln V), and the shape and atoms relaxed, in the same magnetic order, the pressure changes by +0.70 and −0.62 GPa, which is a bulk modulus of 33.0 GPa. Each 1% of volume changes a by 0.26%, b by 0.58% and c by 0.22%, and the angles too.", "The r²SCAN+U+rVV10 gap changes by −42 meV when squeezed and by +43 meV when stretched, so dE/d ln V is 2.13 eV and dE/dP is −64.4 meV per GPa.", "The least direct gap changes by −36 meV when squeezed and by +30 meV when stretched, so its dE/d ln V is 1.65 eV and its dE/dP is −49.9 meV per GPa.", "The integral of the spin density's size, which is 0.10 μB per atom, changes by +0.20% when squeezed and by −0.21% when stretched, so d ln m/d ln V is −0.10. The net moment doesn't change.", "The remaining notes are on the crystal's structure and ground state.", "The magnetic order is undecided, since the lowest states are too close to rank with confidence. The spins lie 8.0 Å or more apart and hardly couple, so they would be paramagnetic at all but the lowest temperatures."]}, "run_times": {"this_property": ["r²SCAN+U+rVV10 relaxation in a fixed cell, 11 runs (53 atoms, 100 k-points, spin-polarised): from 67 s (1 step) to 5.2 min (8 steps) on 16 vCPUs (AMD EPYC), summing to 35 min.", "r²SCAN+U+rVV10 single point with band energies, 3 runs (53 atoms, 100 k-points, bands at 55 k-points, spin-polarised): 56 s to 1.7 min each on 16 vCPUs (AMD EPYC), summing to 3.8 min.", "Together these used 10 vCPU-hours."]}}